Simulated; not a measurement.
{"material": "amorphous Nb₂O₅", "defect": "W in place of Nb", "method": "These results are calculated by density functional theory, in the hybrid HSE06 unless a key names another functional. The film is modelled by 6 periodic cells, with no surface, which were chosen from 8 for a low energy and a wide gap. First the learned potential PET-MAD-S 1.6 quenched them from the melt at about 60 K/ps, with springs to keep hot anions from pairing. r²SCAN then aged each by keeping whichever of over 100 local disturbances lowered it, and r²SCAN+rVV10 relaxed it to zero stress. Plain r²SCAN then relaxed its atoms once more. Each site is a random Nb atom of a cell. The film only relaxes about the defect, and isn't melted or annealed with it, so an impurity that was there during growth may be bonded otherwise. Our plane-wave PAW DFT code relaxed each charge at fixed volume and spin, first in r²SCAN (500 eV) from distorted starts and from the neighbouring charges' structures, and then in HSE06 (450 eV) from the best of those, at Γ. Spin–orbit coupling and zero-point motion are left out. Charged cells have Kumagai and Oba's correction, and vertical levels that of Gake et al., both in our own code, with the film's dielectric constants from perturbation theory in r²SCAN, at Γ in one to three of its cells.", "known_error": "In our tests, mostly on vacancies, H and main-group guests in oxides and nitrides, a site's thermodynamic level in HSE06 moved by 0.05 eV in VASP at the same structures (root mean square), by 0.2 in a cell four times as large, and by 0.2 with 60% more starts, which moved a mean of six sites by 0.1. Most hardly moved, and a few by 1 eV or more. Those starts moved HSE06's vertical levels by 0.4 eV, and formation energies in both HSE06 and r²SCAN by 0.2, apart from two sites in Si₃N₄. Where we compared them, HSE06's gaps of such cells lay from about 1.5 eV under measured ones (SiO₂ and AlN) to about 1 over (Nb₂O₅), so whether a level near an edge is in a real film's gap isn't settled.", "check_against_measurements": "In HSE06, eleven vertical levels in amorphous oxides were 0.9 eV from measured absorption, photoemission and detrapping energies (root mean square), which misses our bar of 0.6, though an absorption also has the attraction that these leave out. The error in a change was 1.2 eV, against 2.1 for predicting none. HSE06's thermodynamic levels in two silicate glasses failed against redox potentials in melts: under 80% of pairs were in order, and changes were worse than predicting none. A melt compensates each charge and these cells don't, and the errors follow the defect's charge, by about 1 eV for each unit.", "warnings": ["Some of these results are doubtful; see the notes after them."], "definitions": "A level is the Fermi level at which two relaxed charges are equal in energy, whatever barrier lies between them. A vertical level keeps the atoms of its first charge, and has no attraction between electron and hole. Each method's edges are its own highest filled and lowest empty levels of the same cell with nothing added. They can be tail states, and they and the film's own traps can lie on the miscoordinated atoms that a fast quench leaves. U is the level at which a charge gains an electron less that at which it loses one. It is given only at sites where every carrier is on or beside the defect, and the spin on the W changes in both steps with no bond between anions made or broken, so its mean needn't be the difference of the mean levels. A carrier counts as spread if under about half of it lies in a sphere of 15 atoms' volume. So small a cell can't hold a shallow, hydrogen-like state. A state with no unpaired electron is spin-restricted. Each method has its own state of each charge, which is the lowest that it found, except that one with a spread carrier has to be 0.7 eV lower to count, and one with a carrier trapped elsewhere 0.5 eV. Charges that weren't tried can be lower, as the film itself can trap further carriers. A bond is any contact within 0.45 Å of the covalent radii's sum that no third atom bridges at over 80°. Formation energies have the Fermi level at the method's own valence edge, and exchange atoms with bcc W and bcc Nb. They leave out what the glass itself gained, where undoing the defect shows a gain. If the W held all the change, its formal valence would be the charge plus 5. An atom's spin or share is that in its Voronoi cell.", "charges_tried": ["+1", "0", "−1", "−2"], "site": "6 of 6", "place_angstrom": [8.13, 6.07, 8.19], "bonds_of_the_Nb_that_was_there_in_r2scan": "O at 1.73, O at 1.90, O at 1.95, O at 2.02, O at 2.09 Å", "the_host_cells_atoms_by_number_of_bonds_in_r2scan": {"Nb": {"5": 9, "6": 20, "7": 1}, "O": {"2": 53, "3": 22}}, "structure_before_relaxing_made_from_the_r2scan_host": {"lattice_angstrom": [[11.808, 0.078, 0.172], [0.081, 12.061, 0.189], [0.17, 0.193, 11.564]], "positions_angstrom": {"Nb1": [1.4, 2.1, 8.36], "Nb2": [10.5, 6.53, 1.92], "Nb3": [9.65, 1.28, 10.69], "Nb4": [4.35, 5.59, 1.29], "Nb5": [10.53, -0.18, 7.41], "Nb6": [2.66, 8.62, 11.53], "Nb7": [7.25, 11.59, 5.54], "Nb8": [3.78, 3.42, 11.04], "Nb9": [0.38, 10.86, 0.09], "Nb10": [7.42, 11.78, 2.17], "Nb11": [10.66, 3.67, 7.76], "Nb12": [3.9, 12.07, 6.89], "Nb13": [3.47, 6.8, 9.14], "Nb14": [1.7, 10.19, 8.16], "Nb15": [0.68, 6.82, 7.58], "Nb16": [5.21, 10.24, 10.02], "Nb17": [7.76, 9.81, 8.14], "Nb18": [9.31, 5.23, 4.68], "Nb19": [3.85, 11.84, 0.8], "Nb20": [2.68, 10.87, 4.25], "Nb21": [6.18, 6.66, 3.49], "Nb22": [5.4, 8.5, 6.5], "Nb23": [10.26, 8.27, 10.38], "Nb24": [0.39, 8.08, 4.06], "Nb25": [10.78, 11.49, 3.69], "Nb26": [6.91, 3.83, 10.69], "Nb27": [8.99, 3.09, 1.9], "Nb28": [7.23, 8.33, 1.03], "Nb29": [9.76, 2.01, 5.07], "O30": [9.65, 0.31, 9.01], "O31": [8.76, 11.16, 7.08], "O32": [6.53, 8.37, 2.99], "O33": [4.56, 5.55, 3.13], "O34": [7.86, 4.0, 0.78], "O35": [9.3, 9.25, 8.92], "O36": [8.95, 4.15, 8.1], "O37": [3.13, 1.52, 7.48], "O38": [3.54, 11.09, 2.6], "O39": [8.52, 8.05, 11.17], "O40": [2.12, 8.45, 7.82], "O41": [8.92, 11.32, 3.78], "O42": [4.06, 8.52, 9.94], "O43": [11.63, 10.32, 7.73], "O44": [5.38, 2.93, 10.02], "O45": [1.07, 11.57, 3.88], "O46": [8.59, 12.14, 0.4], "O47": [10.52, 1.47, 3.41], "O48": [10.65, 0.1, 5.48], "O49": [1.2, 9.24, 1.0], "O50": [8.76, 3.35, 3.97], "O51": [7.39, 7.77, 7.79], "O52": [10.42, 3.85, 5.63], "O53": [1.55, 10.18, 10.07], "O54": [5.68, 9.51, 8.2], "O55": [1.85, -0.2, 0.31], "O56": [0.6, 7.28, 5.76], "O57": [7.88, 1.55, 2.22], "O58": [11.63, 7.89, 9.05], "O59": [11.06, 9.59, 4.28], "O60": [0.93, 3.16, 7.03], "O61": [9.0, 7.5, 2.02], "O62": [0.61, 0.41, 8.04], "O63": [2.15, 5.81, 8.1], "O64": [5.83, 7.07, 5.28], "O65": [11.31, 5.48, 7.65], "O66": [4.27, 9.58, 5.63], "O67": [11.33, 2.8, 9.3], "O68": [7.06, 9.7, 6.09], "O69": [6.43, 11.58, 3.91], "O70": [2.22, 11.02, 6.42], "O71": [6.16, 9.24, 11.4], "O72": [7.09, 10.8, 9.58], "O73": [10.04, 2.34, 0.6], "O74": [3.72, 12.33, 5.03], "O75": [10.76, 6.7, 0.09], "O76": [7.69, 5.64, 3.65], "O77": [3.58, 10.91, 8.48], "O78": [8.21, 2.59, 10.23], "O79": [10.92, 9.77, 11.18], "O80": [10.13, 4.73, 2.36], "O81": [9.44, 6.61, 9.2], "O82": [2.89, 4.44, 0.81], "O83": [3.63, 1.73, 0.57], "O84": [8.56, 5.84, 6.23], "O85": [6.29, 6.77, 12.87], "O86": [10.43, 6.61, 4.22], "O87": [5.85, 12.08, 6.72], "O88": [8.09, 1.23, 5.4], "O89": [7.86, 10.03, 1.57], "O90": [5.8, 11.97, 1.4], "O91": [12.19, 7.25, 2.57], "O92": [4.55, 7.18, 7.61], "O93": [3.89, 10.16, 11.7], "O94": [3.44, 7.24, 1.1], "O95": [5.35, 4.08, 0.52], "O96": [11.53, 12.59, 11.05], "O97": [1.99, 9.0, 4.07], "O98": [11.13, 11.21, 1.91], "O99": [4.16, 5.46, 10.14], "O100": [2.41, 2.93, 9.84], "O101": [6.97, 5.29, 9.54], "O102": [1.99, 7.28, 10.41], "O103": [4.86, 12.02, 10.57], "O104": [10.28, 1.85, 7.01], "W105": [8.13, 6.07, 8.19]}}, "gap_in_hse06_ev": 4.32, "gap_in_r2scan_ev": 3.23, "levels": [{"charges": "+1/0", "above_valence_edge_in_hse06_ev": 3.91, "below_conduction_edge_in_hse06_ev": 0.41, "above_valence_edge_in_r2scan_ev": 3.15}, {"charges": "0/−1", "above_valence_edge_in_hse06_ev": 3.9, "below_conduction_edge_in_hse06_ev": 0.42, "notes_on_hse06": ["Here a carrier lies mainly on the film's atoms beyond the defect's first neighbours at charge −1, in a trap that the film has anyway or that the defect made."]}, {"charges": "−1/−2", "above_valence_edge_in_hse06_ev": 4.08, "below_conduction_edge_in_hse06_ev": 0.24, "notes_on_hse06": ["Here a carrier lies mainly on the film's atoms beyond the defect's first neighbours at charge −1 and −2, in a trap that the film has anyway or that the defect made."]}, {"charges": "+1/−1", "above_valence_edge_in_hse06_ev": 3.91, "below_conduction_edge_in_hse06_ev": 0.41, "notes_on_hse06": ["Here a carrier lies mainly on the film's atoms beyond the defect's first neighbours at charge −1, in a trap that the film has anyway or that the defect made."]}], "vertical_levels": [{"from_charge": "0", "to_charge": "+1", "above_valence_edge_in_hse06_ev": 2.69, "below_conduction_edge_in_hse06_ev": 1.62}], "states_in_hse06": [{"charge": "+1", "unpaired_electrons": 0, "lowest_of_the_charges_tried_at_fermi_levels": "below 3.91 eV", "formation_energy_in_r2scan_ev": -0.31, "correction_included_in_hse06_ev": 0.02, "bonds_of_the_added_W": "O at 1.71, O at 1.77, O at 1.89, O at 1.90, O at 1.96 Å", "other_minima": [{"uncorrected_energy_over_this_in_hse06_ev": 0.18, "unpaired_electrons": 0}], "unpaired_electrons_tried_in_either_method": [0], "starts": {"HSE06": 2, "r²SCAN": 7}, "largest_force_ev_per_angstrom": 0.026, "relaxed_positions_of_atoms_that_moved_over_0.15_angstrom": {"Nb1": [1.95, 1.94, 8.17], "Nb7": [7.62, 11.32, 5.31], "Nb10": [7.31, 11.91, 1.95], "Nb11": [10.74, 3.58, 7.86], "Nb12": [4.3, 11.77, 6.74], "Nb17": [7.65, 10.33, 8.29], "Nb19": [3.66, 11.89, 0.81], "Nb22": [5.55, 8.36, 6.63], "Nb24": [0.55, 8.01, 4.03], "Nb25": [10.95, 11.46, 3.7], "O31": [8.94, 11.24, 7.07], "O32": [6.75, 8.35, 3.05], "O35": [8.9, 9.34, 9.07], "O36": [8.9, 4.11, 7.92], "O37": [3.47, 1.38, 7.24], "O40": [1.97, 8.49, 7.89], "O41": [9.14, 11.03, 4.15], "O43": [11.7, 10.41, 7.84], "O46": [8.51, 12.26, 0.32], "O47": [10.52, 1.32, 3.4], "O48": [10.87, 0.16, 5.53], "O50": [8.91, 3.34, 3.9], "O51": [7.04, 7.1, 7.48], "O54": [5.98, 9.33, 8.43], "O58": [11.39, 7.93, 8.93], "O59": [11.28, 9.49, 4.28], "O60": [0.93, 3.09, 7.25], "O62": [0.89, 0.44, 8.16], "O64": [5.56, 7.21, 5.13], "O65": [11.31, 5.43, 7.8], "O66": [4.57, 9.77, 6.01], "O67": [10.8, 2.88, 9.49], "O68": [7.27, 9.63, 6.24], "O69": [6.64, 11.48, 3.8], "O72": [6.81, 11.26, 9.62], "O74": [3.92, 12.17, 4.97], "O76": [7.69, 5.62, 3.81], "O77": [3.74, 10.84, 8.44], "O80": [10.03, 4.8, 2.2], "O81": [9.24, 6.67, 9.11], "O83": [3.52, 1.79, 0.64], "O84": [8.87, 5.91, 6.23], "O86": [10.56, 6.5, 4.14], "O87": [6.16, 11.89, 6.73], "O88": [8.22, 1.15, 5.3], "O90": [5.7, 12.11, 1.29], "O92": [4.41, 7.3, 7.62], "O95": [5.26, 4.2, 0.44], "O97": [2.17, 8.95, 4.11], "O99": [4.04, 5.44, 10.04], "O100": [2.5, 2.81, 9.78], "O101": [6.98, 5.14, 9.35], "O103": [4.54, 12.03, 10.6], "W105": [8.16, 5.86, 8.06]}}, {"charge": "0", "unpaired_electrons": 1, "carriers": "on or beside the defect", "formation_energy_in_r2scan_ev": 2.84, "bonds_of_the_added_W": "O at 1.70, O at 1.91, O at 1.94, O at 1.94, O at 2.02 Å", "atoms_with_most_spin": [{"atom": "W105", "spin": 0.63}], "other_minima": [{"uncorrected_energy_over_this_in_hse06_ev": -0.23, "unpaired_electrons": 1, "carriers": "some trapped elsewhere in the film"}], "unpaired_electrons_tried_in_either_method": [1], "starts": {"HSE06": 3, "r²SCAN": 8}, "largest_force_ev_per_angstrom": 0.02, "relaxed_positions_of_atoms_that_moved_over_0.15_angstrom": {"Nb7": [7.21, 11.65, 5.72], "O39": [8.57, 8.19, 11.22], "O41": [9.11, 11.37, 3.48], "O47": [10.69, 1.5, 3.48], "O69": [6.61, 11.58, 4.02], "O71": [6.13, 9.09, 11.42], "O72": [7.16, 10.62, 9.65], "O80": [10.14, 4.71, 2.14], "O86": [10.31, 6.49, 4.19], "O98": [11.39, 11.26, 1.92], "O99": [4.09, 5.41, 10.02], "O103": [5.01, 11.93, 10.62]}}, {"charge": "−1", "unpaired_electrons": 2, "carriers": "some trapped elsewhere in the film", "lowest_of_the_charges_tried_at_fermi_levels": "above 3.91 eV and below 4.08 eV", "correction_included_in_hse06_ev": 0.04, "bonds_of_the_added_W": "O at 1.71, O at 1.76, O at 1.90, O at 1.90, O at 1.96 Å", "atoms_with_most_spin": [{"atom": "Nb7", "spin": 0.71, "from_the_added_atom_angstrom": 6.3, "bonds": "O at 1.81, O at 2.05, O at 2.08, O at 2.09, O at 2.15, O at 2.20 Å"}, {"atom": "Nb9", "spin": 0.55, "from_the_added_atom_angstrom": 7.7, "bonds": "O at 1.85, O at 2.00, O at 2.01, O at 2.03, O at 2.08, O at 2.09 Å"}, {"atom": "Nb25", "spin": 0.15, "from_the_added_atom_angstrom": 7.6, "bonds": "O at 1.79, O at 1.87, O at 2.02, O at 2.08, O at 2.10, O at 2.10 Å"}], "other_minima": [{"uncorrected_energy_over_this_in_hse06_ev": 0.21, "unpaired_electrons": 2}, {"uncorrected_energy_over_this_in_hse06_ev": 0.31, "unpaired_electrons": 0, "carriers": "some spread over the cell"}, {"uncorrected_energy_over_this_in_hse06_ev": 0.35, "unpaired_electrons": 2, "carriers": "some away from the defect"}, {"uncorrected_energy_over_this_in_hse06_ev": 0.57, "unpaired_electrons": 0, "carriers": "on or beside the defect"}], "unpaired_electrons_tried_in_either_method": [0, 2], "starts": {"HSE06": 5, "r²SCAN": 14}, "largest_force_ev_per_angstrom": 0.031, "relaxed_positions_of_atoms_that_moved_over_0.15_angstrom": {"Nb1": [2.17, 2.02, 8.31], "Nb4": [4.32, 5.69, 1.16], "Nb5": [10.37, -0.14, 7.37], "Nb7": [7.5, 11.41, 5.29], "Nb8": [3.83, 3.25, 11.37], "Nb11": [10.81, 3.58, 7.89], "Nb12": [4.27, 11.85, 6.75], "Nb14": [1.84, 10.33, 8.24], "Nb16": [5.07, 10.34, 10.14], "Nb17": [7.53, 10.25, 8.26], "Nb19": [3.64, 11.75, 1.01], "Nb20": [2.61, 10.8, 4.4], "Nb22": [5.52, 8.41, 6.57], "Nb23": [10.11, 8.3, 10.31], "O35": [8.85, 9.33, 9.06], "O36": [8.93, 4.09, 7.88], "O37": [3.67, 1.51, 7.29], "O38": [3.52, 10.97, 2.76], "O39": [8.46, 7.92, 11.23], "O40": [1.95, 8.55, 7.87], "O42": [3.92, 8.68, 9.96], "O43": [11.73, 10.67, 7.97], "O44": [5.33, 2.86, 10.15], "O51": [6.98, 7.0, 7.45], "O54": [5.91, 9.27, 8.45], "O55": [1.79, -0.22, 0.46], "O58": [11.39, 7.94, 8.91], "O60": [0.98, 3.03, 7.38], "O62": [1.39, 0.45, 8.51], "O64": [5.51, 7.2, 5.09], "O65": [11.4, 5.41, 7.87], "O66": [4.46, 9.76, 5.95], "O67": [10.76, 2.92, 9.52], "O68": [7.15, 9.54, 6.28], "O72": [6.74, 11.28, 9.57], "O74": [3.88, 12.22, 5.0], "O76": [7.64, 5.67, 3.8], "O77": [3.77, 10.87, 8.44], "O79": [10.78, 9.78, 11.05], "O80": [10.03, 4.83, 2.3], "O81": [9.23, 6.68, 9.04], "O83": [3.62, 1.67, 0.94], "O84": [8.84, 5.89, 6.2], "O87": [6.12, 11.84, 6.8], "O92": [4.42, 7.3, 7.65], "O93": [3.91, 10.07, 11.9], "O97": [2.01, 8.93, 4.22], "O99": [4.34, 5.88, 10.39], "O100": [2.6, 2.87, 9.96], "O101": [7.0, 5.09, 9.36], "O103": [4.48, 12.02, 10.67], "W105": [8.15, 5.82, 8.03]}}, {"charge": "−2", "unpaired_electrons": 1, "carriers": "some trapped elsewhere in the film", "lowest_of_the_charges_tried_at_fermi_levels": "above 4.08 eV", "formation_energy_in_r2scan_ev": 9.12, "correction_included_in_hse06_ev": 0.0, "bonds_of_the_added_W": "O at 1.71, O at 1.86, O at 1.93, O at 1.94, O at 1.95 Å", "atoms_with_most_spin": [{"atom": "Nb25", "spin": 0.66, "from_the_added_atom_angstrom": 7.4, "bonds": "O at 1.81, O at 2.00, O at 2.03, O at 2.05, O at 2.13, O at 2.13 Å"}, {"atom": "W105", "spin": -0.55}, {"atom": "Nb9", "spin": 0.55, "from_the_added_atom_angstrom": 7.6, "bonds": "O at 1.85, O at 1.98, O at 2.02, O at 2.03, O at 2.06, O at 2.12 Å"}, {"atom": "Nb7", "spin": 0.12, "from_the_added_atom_angstrom": 6.1, "bonds": "O at 1.81, O at 1.85, O at 1.99, O at 2.01, O at 2.21, O at 2.22 Å"}], "other_minima": [{"uncorrected_energy_over_this_in_hse06_ev": 0.0, "unpaired_electrons": 3}, {"uncorrected_energy_over_this_in_hse06_ev": 0.11, "unpaired_electrons": 3, "carriers": "some away from the defect"}], "unpaired_electrons_tried_in_either_method": [1, 3], "starts": {"HSE06": 6, "r²SCAN": 17}, "largest_force_ev_per_angstrom": 0.03, "relaxed_positions_of_atoms_that_moved_over_0.15_angstrom": {"Nb1": [1.96, 1.9, 8.23], "Nb2": [10.52, 6.68, 1.88], "Nb3": [9.72, 1.42, 10.63], "Nb4": [4.34, 5.69, 1.02], "Nb7": [7.67, 11.38, 5.28], "Nb8": [3.75, 3.21, 11.25], "Nb9": [0.17, 10.84, 0.09], "Nb10": [7.3, 11.98, 1.92], "Nb12": [4.34, 11.77, 6.74], "Nb13": [3.46, 7.0, 9.18], "Nb16": [5.03, 10.42, 10.12], "Nb17": [7.55, 10.41, 8.28], "Nb19": [3.58, 11.76, 1.03], "Nb20": [2.76, 10.68, 4.43], "Nb21": [6.09, 6.64, 3.35], "Nb22": [5.64, 8.36, 6.57], "Nb23": [10.08, 8.33, 10.29], "Nb24": [0.58, 7.89, 4.11], "Nb25": [11.03, 11.33, 3.8], "Nb26": [6.81, 3.8, 10.56], "Nb27": [8.79, 3.27, 1.8], "Nb28": [7.21, 8.51, 1.02], "O31": [8.9, 11.3, 7.11], "O33": [4.55, 5.53, 2.88], "O34": [7.71, 4.16, 0.61], "O35": [8.81, 9.4, 9.08], "O36": [8.92, 4.1, 7.89], "O37": [3.46, 1.4, 7.29], "O38": [3.64, 10.96, 2.76], "O40": [1.98, 8.48, 7.92], "O41": [9.12, 10.98, 4.27], "O42": [3.91, 8.75, 9.93], "O43": [11.67, 10.4, 7.88], "O45": [1.23, 11.4, 3.89], "O46": [8.6, 12.31, 0.37], "O48": [10.89, 0.11, 5.56], "O49": [1.02, 9.21, 0.96], "O51": [6.97, 7.2, 7.36], "O54": [5.9, 9.44, 8.4], "O55": [1.73, -0.26, 0.58], "O56": [0.69, 7.07, 5.84], "O57": [7.71, 1.73, 2.13], "O58": [11.38, 7.9, 8.94], "O59": [11.32, 9.38, 4.36], "O60": [0.98, 3.08, 7.32], "O61": [9.13, 7.73, 2.11], "O62": [0.87, 0.41, 8.17], "O63": [2.18, 5.85, 8.26], "O64": [5.48, 7.25, 5.02], "O65": [11.37, 5.4, 7.86], "O66": [4.56, 9.85, 5.96], "O67": [10.79, 2.92, 9.52], "O68": [7.24, 9.68, 6.25], "O69": [6.65, 11.61, 3.76], "O71": [6.2, 9.43, 11.37], "O72": [6.74, 11.37, 9.63], "O73": [9.93, 2.5, 0.66], "O74": [3.9, 12.23, 5.03], "O75": [10.71, 6.87, 0.04], "O79": [10.75, 9.83, 11.03], "O80": [9.93, 4.92, 2.24], "O81": [9.18, 6.73, 9.06], "O82": [2.83, 4.47, 0.6], "O83": [3.53, 1.7, 0.91], "O84": [8.76, 5.88, 6.15], "O85": [6.22, 6.87, 12.77], "O86": [10.57, 6.52, 4.18], "O87": [6.18, 11.93, 6.83], "O88": [8.23, 1.19, 5.3], "O90": [5.71, 12.07, 1.2], "O92": [4.4, 7.36, 7.58], "O93": [3.89, 10.11, 11.88], "O94": [3.28, 7.26, 1.07], "O96": [11.52, 12.73, 11.18], "O97": [2.23, 8.78, 4.18], "O99": [4.42, 6.04, 10.35], "O100": [2.49, 2.68, 9.9], "O101": [6.92, 5.09, 9.25], "O103": [4.38, 12.07, 10.65], "W105": [8.15, 5.9, 7.99]}}], "notes_on_the_results": {"warnings": ["A later check found that this learned potential's quench tends to leave Nb₂O₅ too open. We haven't tested how that affects the defects."]}}